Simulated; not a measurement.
{"step": "cyclo[CH2CH2CHCHCH]* → CpH* + H*", "abbreviations": {"CpH": "cyclopentadiene, C5H6"}, "face": "RhAl(110)", "about": "Part of a network of reactions for the thermal atomic layer deposition of RhAl on itself. The slab was cut from the crystal at rev-vdW-DF2's lattice (a = 2.990 Å), and is 6.4 Å thick, with its lowest 50% of atoms held and Al and Rh outermost. In rev-vdW-DF2 it had the lowest surface energy of 8 endings of 5 low-index faces that aren't polar, each in its smallest cell, at chemical potentials midway between those of the film's equilibria with its two neighbouring solids. In rev-vdW-DF2's tests of this slab with Cl, CO and an adatom, a finer k-mesh than the energies' moved an energy of adsorption by up to 0.04 eV (2.3%), a wider cell (where the site was the same) by 0.009 eV (0.5%), and more held layers by 0.06 eV (3.7%), where the percentages are of those energies' mean size.", "method": "Plane-wave PAW DFT in our DFT code. rev-vdW-DF2 made the structures and vibrations, from starts that learned potentials proposed, and r²SCAN+rVV10, optB88-vdW and RPBE are single points on those structures. optB88-vdW is close kin to rev-vdW-DF2, so their agreement shows little, and RPBE has no dispersion, so it binds large fragments too weakly. A star marks what is adsorbed. Each fragment is alone in its cell on a clean face, where a film that grows is crowded and rough. Energies are electronic, with no zero-point energy unless they say so. The slab is Al32Rh32, with its lowest 32 atoms held, in a cell of 1.01 nm² by 22.5 Å, with a dipole correction. Its k-mesh is 2×2 shifted for structures and 3×3 for energies, which are extrapolated from a Gaussian smearing of 0.2 eV. Each energy had a search for lower electronic states. rev-vdW-DF2's also tested for a magnet, and the other methods have spin only where it found one. Wavenumbers are with the slab held still, so by the reduced mass the stretch of a bond to one of its atoms is too low, by up to about half where that atom is much the lighter. Reactants and products are each at their lowest found, and apart, from runs that aren't among those timed here. Atoms count as bonded within 1.22 times the sum of their covalent radii plus 0.1 Å, and hollows of different stacking aren't told apart.", "search": "The learned potential PET-MAD began 18 scans and 40 guesses with the bonds half made, and refined the lowest, which it also tried at 24 other places. Another learned potential climbed from 32 copies of the lowest tops. DFT tried 4 of the lowest paths, and a lower one may exist. Moves between sites and conformers are taken to be faster than the step. One calculator jumped between all these structures, which is the likely cause of any warning on its trajectory's energy.", "known_errors": ["Against 15 barriers of small molecules on Ru, Rh, Ir and NiAl, derived from measurements (three are those of functionals that match molecular beams, one of them RPBE), the mean absolute error was 0.41 eV (46% of the mean size) in rev-vdW-DF2, 0.50 (55%) in r²SCAN+rVV10, 0.35 (39%) in optB88-vdW and 0.16 (18%) in RPBE. On average rev-vdW-DF2 put the 7 from the gas 0.56 eV (77%) too low, the 5 splittings on the surface 0.29 eV (31%) too low and the 3 recombinations 0.28 eV (22%) too high. In rev-vdW-DF2, 29 differences between them of over 0.2 eV (0.87 on average) were 58% off, and 86% had the right sign. So rev-vdW-DF2 missed our pass mark (0.2 eV and 25%, with differences under 50% off and 85% right in sign). RPBE met it. Trends between faces are barely tested. No measured case had a halogen, a precursor or a large ligand, or was on Mo or a silicide.", "A random 162 steps were searched again on PET-MAD alone, about three times as hard and from another seed. In rev-vdW-DF2 its top was over 0.1 eV lower (about 14% of a typical barrier) in 24, and that much higher in 11. Only 10 of the lower ones were converged saddles that lead to the products, and those were at most 0.5 eV lower.", "As a test of the program alone, VASP made r²SCAN+rVV10 single points on the same structures for 1099 steps of smaller fragments without spin. Its barriers differed from our DFT code's by a mean 0.004 eV (0.6% of their mean size), and by at most 0.03."], "outcome": "The top is a saddle that was converged on DFT's forces, with a negative curvature along its mode. DFT relaxations from its two sides gave the structures before and after it. Those could stop at 0.05 eV/Å, so either may be a shelf and no true minimum.", "top_above_the_reactants_eV": {"rev-vdW-DF2": 0.74, "r²SCAN+rVV10": 0.79, "optB88-vdW": 0.72, "RPBE": 0.71, "range": "0.08 eV, 11% of their mean size (0.07 eV without RPBE)"}, "reaction_energy_eV": {"rev-vdW-DF2": -0.4, "r²SCAN+rVV10": -0.53, "optB88-vdW": -0.28, "RPBE": -0.22, "range": "0.31 eV, 87% of their mean size (0.25 eV without RPBE)", "signs": "agree"}, "rates": {"about": "By transition-state theory, at kT/h over the highest in free energy of the top and the two sides, with no tunnelling, diffusion or count of equivalent paths. Where two fragments meet, a constant is per site, and is to be multiplied by both coverages. The adsorbate's atoms vibrate harmonically on a rigid slab, with imaginary modes and those under 50 cm⁻¹ raised to that, which understates the entropy of what is loosely bound.", "°C": [200, 300, 400], "forward": {"rev-vdW-DF2_zero_point_change_to_the_top_eV": -0.17, "rev-vdW-DF2_prefactor_over_the_top_at_300_°C_per_s": "1.2e+13", "log10_rate_constant_per_s": {"rev-vdW-DF2": [7.0, 8.1, 8.9], "r²SCAN+rVV10": [6.5, 7.7, 8.6], "optB88-vdW": [7.1, 8.3, 9.0], "RPBE": [7.2, 8.3, 9.1], "range": [0.7, 0.6, 0.5], "range_without_RPBE": [0.6, 0.6, 0.4]}}, "backward": {"rev-vdW-DF2_zero_point_change_to_the_top_eV": -0.02, "rev-vdW-DF2_prefactor_over_the_top_at_300_°C_per_s": "5.4e+13", "log10_rate_constant_per_s": {"rev-vdW-DF2": [1.8, 3.9, 5.4], "r²SCAN+rVV10": [0.0, 2.4, 4.1], "optB88-vdW": [3.3, 5.2, 6.5], "RPBE": [4.0, 5.8, 7.0], "range": [4.0, 3.4, 2.9], "range_without_RPBE": [3.3, 2.8, 2.4]}}}, "in_rev-vdW-DF2": {"apart": {"cyclo[CH2CH2CHCHCH]*": "C to 1 Rh (×3)", "CpH*": "C to 1 Rh (×4)", "H*": "H to 1 Al and 2 Rh"}, "along_the_path": {"before": {"eV_against_the_top_on_the_structures_mesh": -0.31, "parting_C8–H9_Å": 1.16, "bonded": "C to 1 Rh"}, "top": {"eV_against_the_top_on_the_structures_mesh": 0.0, "parting_C8–H9_Å": 1.56, "bonded": "C to 1 Rh (×2); H to 1 Rh"}, "after": {"eV_against_the_top_on_the_structures_mesh": -0.49, "parting_C8–H9_Å": 3.76, "bonded": "C to 1 Rh (×2); H to 1 Al and 2 Rh"}}, "at_the_top": {"bonds_to_the_slab_Å": {"C1–Rh(s)": [2.5], "C3–Rh(s)": [2.31], "H9–Rh(s)": [1.73]}, "own_bonds_Å": {"C1–C3": 1.43, "C3–C5": 1.53, "C5–C8": 1.51, "C1–C11": 1.43, "C8–C11": 1.4}, "bader_charge_e": -0.18, "bader_charges_e": {"C1": -0.1, "C3": -0.12, "C5": 0.04, "C8": -0.04, "C11": -0.08}, "work_function_eV": {"clean": 5.05, "with_it": 4.34}, "d_band_centre_of_the_bonded_atoms_when_clean_eV": -1.61, "largest_move_of_a_slab_atom_Å": 0.19, "wavenumbers_cm-1": "586i 55 69 96 160 235 328 503 583 627 737 768 784 809 840 859 902 938 974 1023 1037 1051 1100 1224 1228 1238 1337 1361 1401 1451 2881 2976 3052 3080 3093 3117", "structure_Å": "C1 0.00 0.00 2.36; H2 0.18 1.07 2.41; C3 1.04 -0.97 2.24; H4 2.07 -0.69 2.42; C5 0.50 -2.23 2.92; H6 0.84 -2.17 3.98; H7 0.83 -3.20 2.53; C8 -1.00 -2.00 2.92; H9 -1.33 -2.57 1.51; H10 -1.68 -2.68 3.45; C11 -1.21 -0.62 2.82; H12 -2.15 -0.10 2.99; Rh(s) 0.63 -0.56 0.00; Rh(s) -1.09 -3.01 -0.14"}}, "run_times": ["a search for a fragment's poses with the learned potential PET-MAD (76 atoms): 592 s on 16 vCPUs (Intel Xeon).", "a search for a step's saddles with the learned potential PET-MAD (76 atoms): 645 s on 16 vCPUs (AMD EPYC).", "rev-vdW-DF2 search for a saddle and its ends in our DFT code, with the learned potential PET-MAD choosing the steps, 2 runs (76 atoms): 225 to 483 s each on 16 vCPUs (AMD EPYC).", "rev-vdW-DF2 relaxation of a slab in our DFT code (64 atoms): 21 s on 16 vCPUs (AMD EPYC).", "rev-vdW-DF2 single point on a slab in our DFT code, with a search for lower electronic states, 3 runs (64 to 76 atoms): 12 to 244 s each on 16 vCPUs (AMD EPYC, Intel Xeon).", "r²SCAN+rVV10 single point on a slab in our DFT code, with a search for lower electronic states, 2 runs (64 to 76 atoms): 55 to 126 s each on 16 vCPUs (AMD EPYC, Intel Xeon).", "optB88-vdW single point on a slab in our DFT code, with a search for lower electronic states, 2 runs (64 to 76 atoms): 19 to 31 s each on 16 vCPUs (AMD EPYC).", "RPBE single point on a slab in our DFT code, with a search for lower electronic states, 2 runs (64 to 76 atoms): 16 to 70 s each on 16 vCPUs (AMD EPYC, Intel Xeon).", "searches for saddles and their ends with a learned potential, and not DFT (76 atoms): 21 s on one shared H100.", "rev-vdW-DF2 force constants of an adsorbate by finite differences in our DFT code, 2 runs (76 atoms): 350 to 481 s each on 16 vCPUs (AMD EPYC, Intel Xeon)."]}